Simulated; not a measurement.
{"material": "AlN with Mg on 4.17% of the cation sites and Ta on 2.08% of the cation sites, stress-free", "series": ["AlN with 2 Mg on cation sites and 1 X on cation sites, in a cell of 48 formula units, stress-free: the element X changes", "AlN with 2 X on cation sites and 1 Ta on cation sites, in a cell of 48 formula units, stress-free: the element X changes", "AlN with 2n Mg on cation sites and n Ta on cation sites, in a cell of 48 formula units, stress-free: the number n changes"], "method": "Plane-wave PAW DFT in our DFT code, with static nuclei, in a neutral periodic cell of 48 formula units, Al45Mg2TaN48. Structures were searched with the learned potential PET-MAD, which also proposed the steps, and relaxed on r²SCAN+rVV10's forces at the k-point (¼, ¼, ¼). Values in r²SCAN, PBEsol and LDA are each relaxed again in that functional, on its own lattice, and HSE06's are single points on the r²SCAN+rVV10 structures. Energies, gaps and charges are taken on four k-points that include Γ, after a search for lower electronic states, which also tries spin in the main method, and in the others if the gap is narrow. A gap is between the last filled and the first empty level there, a defect's included. The smooth cutoff is centred at 570 eV, or 510 eV in HSE06. The cell's size and c/a are free, and it keeps its hexagonal shape. The cations are in one fixed quasi-random arrangement. Coordinations are Hoppe's effective ones, with their weighted bond lengths. The dopants' and vacancies' sites aren't searched again in the reversed state, so it can differ in energy. Uniform reversal is a climbing elastic band on which the columns of atoms along c are held in step. The atoms are otherwise free. A barrier is its top over the starting state. That top wasn't tested for a second unstable direction, so a lower way may lie beside it. The polarisation is half the charge that a reversal moves along c, by Berry phases. Those phases, and the images' and the reversed state's energies, are at (¼, ¼, ¼). The steepest slope is the field along c at which the band's own path would run downhill throughout. Nothing is relaxed in a field, so it only estimates the intrinsic coercive field. Real films switch by nuclei and moving walls, at lower fields. The free path holds no atoms, and its barrier depends on the cell's size. It was searched with PET-MAD, on which its way between the saddles rests. The other methods have only the saddle that is highest in the main one.", "known_errors": ["The checks against measurements give mean differences, for r²SCAN+rVV10 unless another method is named. Our marks were set beforehand. A value's is in brackets, and changes between compositions or stresses have to be within 50% of their size, with 80% going the right way.", "The polarisation, against the remanent one of AlScN, AlBN, AlYN, AlGdN, GaScN and ZnMgO films: 7% off on 15 values (mark 10%); the changes are 37% off; 6 of 6 go the right way. This met our marks.", "The steepest slope of a uniform reversal's energy against its polarisation, in stress-free cells, against alloy films' coercive fields: 4.0 times as large on 9 values (mark 50%). This missed our marks. In clamped AlScN it's 6 times. Films switch by nuclei and moving walls.", "That slope's relative changes, against those of coercive fields: the changes are 39% off; 12 of 14 go the right way. This met our marks.", "Barriers have no measured values. Other dopants weren't checked, nor the effects of vacancies.", "VASP's r²SCAN+rVV10 differs by 1% on 6 barriers (of 228 meV per formula unit on average).", "In undoped crystals, on 24 barriers (of 409 meV per formula unit on average), the differences from the RPA are 3% for r²SCAN+rVV10, 4% for r²SCAN, 8% for PBEsol, 4% for LDA and 2% for HSE06.", "The free path is searched twice, the second time harder, and the lower sound one is kept. ", "Our DFT code warns that the Berry phases' mesh is coarse, but 2×2×4 k-points changed 7 polarisations by 0.2% at most.", "Another quasi-random arrangement of the dopants changed 12 uniform barriers by 4% on average, and 19 meV per formula unit at most."], "starting_state": {"r²SCAN+rVV10": {"a_A": 3.123, "c_A": 4.985, "c_over_a": 1.596, "mean_u": 0.3826, "least_and_most_buckling_of_a_column_A": [0.51, 0.61], "volume_per_cation_site_A3": 21.05, "by_element": {"Al": {"coordination": 4.0, "bond_A": 1.89, "bader_charge_e": 2.5}, "Mg": {"coordination": 4.0, "bond_A": 2.034, "bader_charge_e": 1.69}, "Ta": {"coordination": 4.0, "bond_A": 1.94, "bader_charge_e": 2.53}, "N": {"coordination": 4.0, "bond_A": 1.895, "bader_charge_e": -2.47}}}, "gap_eV": {"r²SCAN+rVV10": 3.44, "HSE06": 4.35}}, "uniform_reversal": {"by the layered hexagonal structure": {"motion": "Each buckled layer flattens, and buckles the other way.", "barrier_meV_per_formula_unit": {"r²SCAN+rVV10": 193.5, "r²SCAN": 202.2, "PBEsol": 163.4, "LDA": 161.8, "HSE06": 191.1}, "polarisation_uC_per_cm2": {"r²SCAN+rVV10": 132.5, "r²SCAN": 132.3, "PBEsol": 131.3, "LDA": 133.3}, "steepest_slope_as_a_field_there_and_back_MV_per_cm": {"r²SCAN+rVV10": [27.4, 27.4], "r²SCAN": [28.1, 28.6], "PBEsol": [23.7, 23.8], "LDA": [24.0, 24.0]}, "reversed_state's_energy_meV_per_formula_unit": {"r²SCAN+rVV10": 1.2, "r²SCAN": 1.1, "PBEsol": 1.1, "LDA": 1.2}, "r²SCAN+rVV10": {"anions'_mean_travel_against_the_cations_A": 1.17, "effective_charge_of_an_anion_over_that_travel_e": -2.97, "images": {"charge_switched_uC_per_cm2": [0.0, 8.6, 20.5, 38.0, 62.5, 94.5, 133.7, 170.9, 202.9, 227.4, 244.9, 256.4, 264.9], "energy_meV_per_formula_unit": [0.0, 16.6, 58.3, 117.1, 171.5, 193.1, 184.7, 193.7, 171.7, 116.7, 57.7, 17.6, 1.2], "largest_force_left_eV_per_A": 0.07}}, "top": {"r²SCAN+rVV10": {"a_A": 3.277, "c_A": 4.284, "c_over_a": 1.307, "mean_u": 0.532, "least_and_most_buckling_of_a_column_A": [-0.14, -0.12], "volume_per_cation_site_A3": 19.92, "by_element": {"Al": {"coordination": 4.3, "bond_A": 1.925, "bader_charge_e": 2.52}, "Mg": {"coordination": 4.5, "bond_A": 2.05, "bader_charge_e": 1.71}, "Ta": {"coordination": 4.6, "bond_A": 1.984, "bader_charge_e": 2.58}, "N": {"coordination": 4.3, "bond_A": 1.93, "bader_charge_e": -2.49}}}, "gap_eV": {"r²SCAN+rVV10": 2.45, "HSE06": 3.29}}}}, "lowest_free_path_found": {"search": "PET-MAD relaxed 10 paths, towards 1 reversed state. The one that was kept, by its r²SCAN+rVV10 top, began as the route by the layered hexagonal structure, taken by single columns. It has 20 high summits in PET-MAD, of which r²SCAN+rVV10 refined 1.", "barrier_meV_per_formula_unit": {"r²SCAN+rVV10": 88.7, "r²SCAN": 85.2, "PBEsol": 85.8, "LDA": 89.2, "HSE06": 85.5}, "r²SCAN+rVV10": {"barrier_eV_per_cell": 4.26, "barrier_over_the_lowest_uniform_one": 0.46, "columns_at_the_top": {"under a fifth of the way": 16, "on their way": 1, "over four fifths of the way": 7}}, "top": {"r²SCAN+rVV10": {"a_A": 3.135, "c_A": 5.042, "c_over_a": 1.609, "mean_u": 0.4561, "least_and_most_buckling_of_a_column_A": [-0.64, 0.64], "volume_per_cation_site_A3": 21.45, "by_element": {"Al": {"coordination": 3.9, "bond_A": 1.886, "bader_charge_e": 2.5}, "Mg": {"coordination": 4.0, "bond_A": 2.035, "bader_charge_e": 1.7}, "Ta": {"coordination": 4.0, "bond_A": 1.938, "bader_charge_e": 2.53}, "N": {"coordination": 3.9, "bond_A": 1.891, "bader_charge_e": -2.47}}}, "gap_eV": {"r²SCAN+rVV10": 3.22, "HSE06": 4.08}}}, "changes": {"from": "AlN, stress-free", "the barrier to uniform reversal by the layered hexagonal structure, in meV per formula unit": {"r²SCAN+rVV10": -32.7, "r²SCAN": -32.6, "PBEsol": -31.1, "LDA": -32.3, "HSE06": -32.5, "methods_agree_on_the_sign": "yes"}, "the barrier on the lowest free path found, in meV per formula unit": {"r²SCAN+rVV10": -6.3, "r²SCAN": -6.2, "PBEsol": -6.7, "LDA": -6.8, "HSE06": -6.5, "methods_agree_on_the_sign": "yes"}, "the polarisation that reverses by the layered hexagonal structure, in μC/cm²": {"r²SCAN+rVV10": -2.5, "r²SCAN": -2.4, "PBEsol": -2.5, "LDA": -2.7, "methods_agree_on_the_sign": "yes"}}, "r²SCAN+rVV10_structure_at_the_top_by_the_layered_hexagonal_structure": {"cell_A": [[9.83, 0.0, 0.0], [0.0, 11.351, 0.0], [0.0, 0.0, 8.568]], "fractional_positions": {"Al": "0.0018 0.0006 0.9638; 0.1682 0.2504 0.9640; 0.0008 0.1678 0.2105; 0.1671 0.4168 0.2128; 0.0002 0.0015 0.4614; 0.1660 0.2520 0.4613; 0.0012 0.1675 0.7147; 0.1650 0.4164 0.7123; 0.9994 0.4988 0.9640; 0.1667 0.7520 0.9638; 0.0036 0.6652 0.2114; 0.1668 0.9175 0.2162; 0.9998 0.4991 0.4611; 0.1644 0.7498 0.4613; 0.0032 0.6641 0.7133; 0.1657 0.9170 0.7082; 0.3321 0.0008 0.9651; 0.4993 0.2480 0.9588; 0.3332 0.1669 0.2175; 0.4963 0.4130 0.2150; 0.5000 0.2504 0.4661; 0.3325 0.1654 0.7070; 0.3331 0.5002 0.9578; 0.4965 0.7524 0.9507; 0.3290 0.6645 0.2138; 0.4978 0.9205 0.2169; 0.3329 0.4993 0.4669; 0.4967 0.7515 0.4757; 0.3283 0.6666 0.7111; 0.4999 0.9206 0.7074; 0.6662 0.9992 0.9648; 0.8325 0.2487 0.9624; 0.6660 0.1668 0.2125; 0.8358 0.4127 0.2140; 0.6683 0.9999 0.4604; 0.8339 0.2475 0.4628; 0.6666 0.1645 0.7126; 0.8375 0.4148 0.7108; 0.6666 0.4960 0.9464; 0.8372 0.7526 0.9505; 0.8356 0.9212 0.2127; 0.6671 0.4951 0.4791; 0.8394 0.7537 0.4758; 0.6688 0.6680 0.7065; 0.8346 0.9212 0.7120", "Mg": "0.3316 0.0007 0.4619; 0.4965 0.4141 0.7119", "Ta": "0.6674 0.6660 0.2202", "N": "0.0000 0.0022 0.2269; 0.1649 0.2513 0.2272; 0.0005 0.1670 0.4798; 0.1642 0.4180 0.4770; 0.0000 0.0013 0.7306; 0.1663 0.2509 0.7303; 0.9998 0.1674 0.9777; 0.1663 0.4177 0.9804; 0.9987 0.5004 0.2269; 0.1657 0.7489 0.2268; 0.9996 0.6646 0.4792; 0.1552 0.9110 0.4769; 0.9993 0.4993 0.7305; 0.1652 0.7506 0.7307; 0.9980 0.6669 0.9781; 0.1648 0.9160 0.9811; 0.3325 0.0000 0.2200; 0.5013 0.2483 0.2291; 0.3317 0.1771 0.4763; 0.5010 0.4178 0.4695; 0.3320 0.9984 0.7354; 0.5006 0.2387 0.7288; 0.3326 0.1679 0.9819; 0.5017 0.4178 0.9853; 0.3322 0.5006 0.2303; 0.4960 0.7501 0.2331; 0.3320 0.6680 0.4773; 0.5102 0.9125 0.4771; 0.3224 0.5053 0.7276; 0.5006 0.7489 0.7240; 0.3348 0.6682 0.9801; 0.5012 0.9141 0.9809; 0.6677 0.9993 0.2263; 0.8338 0.2486 0.2288; 0.6681 0.1652 0.4775; 0.8346 0.4147 0.4763; 0.6682 0.9986 0.7312; 0.8331 0.2498 0.7287; 0.6676 0.1655 0.9800; 0.8314 0.4162 0.9811; 0.6686 0.4968 0.2342; 0.8389 0.7527 0.2339; 0.6688 0.6671 0.4767; 0.8345 0.9182 0.4776; 0.6777 0.5055 0.7233; 0.8346 0.7518 0.7233; 0.6677 0.6675 0.9792; 0.8344 0.9150 0.9799"}}, "run_times": ["one route's r²SCAN+rVV10 relaxations and elastic bands in our DFT code, with starts and steps from PET-MAD (96 atoms): 583 s on 8 vCPUs (Intel Xeon).", "a search for paths with PET-MAD, and its r²SCAN+rVV10 saddles in our DFT code, 2 runs (96 atoms): 1,816 to 3,700 s each on 16 vCPUs (AMD EPYC).", "r²SCAN+rVV10 single points in our DFT code, with a search for lower electronic states and Bader charges (96 atoms): 510 s on 8 vCPUs (Intel Xeon).", "the phases, bands and saddle relaxed again in r²SCAN, in our DFT code, with steps from PET-MAD (96 atoms): 428 s on 8 vCPUs (Intel Xeon).", "r²SCAN single points in our DFT code, with a search for lower electronic states (96 atoms): 215 s on 8 vCPUs (Intel Xeon).", "the phases, bands and saddle relaxed again in PBEsol, in our DFT code, with steps from PET-MAD (96 atoms): 251 s on 8 vCPUs (Intel Xeon).", "PBEsol single points in our DFT code, with a search for lower electronic states (96 atoms): 234 s on 8 vCPUs (Intel Xeon).", "the phases, bands and saddle relaxed again in LDA, in our DFT code, with steps from PET-MAD (96 atoms): 247 s on 8 vCPUs (Intel Xeon).", "LDA single points in our DFT code, with a search for lower electronic states (96 atoms): 152 s on 8 vCPUs (Intel Xeon).", "HSE06 single points in our DFT code, with a search for lower electronic states (96 atoms): 1,223 s on 16 vCPUs (Intel Xeon).", "r²SCAN+rVV10 single points in our DFT code, with a search for lower electronic states and Berry phases (96 atoms): 371 s on 8 vCPUs (Intel Xeon).", "r²SCAN single points in our DFT code, with a search for lower electronic states and Berry phases (96 atoms): 756 s on 8 vCPUs (Intel Xeon).", "PBEsol single points in our DFT code, with a search for lower electronic states and Berry phases (96 atoms): 125 s on 8 vCPUs (Intel Xeon).", "LDA single points in our DFT code, with a search for lower electronic states and Berry phases (96 atoms): 92 s on 8 vCPUs (Intel Xeon)."]}